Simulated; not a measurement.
{"molecule": "RuHCl3", "what": "How trichlorohydridoruthenium ionises, takes up an electron and breaks into ions, in the gas", "formula": "HCl3Ru", "about": "Each species is calculated as one molecule in vacuum, in its lowest form found. Molecules are chosen to fill series, and some have never been made.", "series": ["The ions of MHCl3, in the gas", "The ions of RuCl3X, in the gas", "The ions of RuH₄₋ₙClₙ, in the gas", "The ions of RuHClₙ, in the gas", "Ions by the loss of H from MHCl3, in the gas", "Ions by the loss of X from RuCl3X, in the gas", "Ions by the loss of H from RuH₄₋ₙClₙ, in the gas", "Ions by the loss of H from RuHClₙ, in the gas", "Ions by the loss of Cl from MHCl3, in the gas", "Ions by the loss of Cl from RuCl3X, in the gas", "Ions by the loss of Cl from RuH₄₋ₙClₙ, in the gas", "Ions by the loss of Cl from RuHClₙ, in the gas"], "method": {"program": "PySCF 2.15.1, with density fitting. Our own code converges most of its orbitals, by direct minimisation, moves the atoms, and does some of its sums in a faster order.", "structures": "Relaxed in ωB97X-D3(BJ) and def2-TZVP (def2-SVP on C and H past 12 atoms), with core potentials beyond Kr, and with diffuse s and p functions for an anion. Differences of its forces gave the harmonic vibrations. Hirshfeld's charges and spins rest on spherical, spin-restricted Hartree–Fock atoms in their ground configurations, with fractional fillings.", "search": "A neutral's shapes, conformers and spins were searched with the learned potential OrbMol-v2, and then with DFT. Each ion was relaxed in its likely spins, first in def2-SVP, from the neutral's structure, from forms that the potential proposed and, with up to 8 atoms, from stretched and bent ones. It's the lowest form that any start reached, even if its bonds changed. Other isomers weren't searched for, and may lie lower. For RuHCl3⁺, a low form with other bonds that the search had passed over was then tried in ωB97M-V. Whatever its spin, such a further form is given only if, with the shared terms, it's over 0.05 eV below the first in ωB97M-V, and below it in another functional too.", "energies": "Differences of single points on those structures, with all electrons and scalar relativity (X2C), in x2c-TZVPPall with diffuse s, p and d functions (on H, x2c-TZVPall with a diffuse s). Each electronic state is the lowest found in ωB97X-D3(BJ), and the other methods start from it. Open shells are unrestricted, and so is a singlet where that was found to lower it. The main method is ωB97M-V, whose VV10 term is added after convergence, and B2GP-PLYP is a double hybrid. Each species has the spin that is lowest in ωB97M-V, unless all three other functionals put another lower. PBE0, and r²SCAN more so, tend to spread a hole or an extra electron too widely, which makes such ions too stable. An anion counts only if it holds its electron, in ωB97M-V and at its own structure, since the energy of one that doesn't depends on the basis.", "CCSD(T)": "On BHandHLYP's determinant of the same state, in x2c-QZVPPall with diffuse s to f functions (on H, x2c-TZVPPall with diffuse s and p). The empty orbitals are cut to the natural ones with fillings over about 10⁻⁴, and MP2 adds the rest. The valence is correlated, with the outer core of groups 1 to 12 and the filled d shell of groups 13 and 14. It isn't extrapolated to a complete basis.", "shared_terms": "Every method's value includes the same spin–orbit shift, from two-component X2C with Boettger's screening, in a split-valence basis, with 30% exact and 70% non-collinear Slater exchange, whose spin part is scaled where a transition metal's spin would otherwise change. In tests that scaling itself lowered a state by up to 0.14 eV (2% of an ionisation energy), and which states had it isn't recorded. The shift can also miss much of a degenerate level's lowering, which matters most in small radicals of heavy metals. Adiabatic values and thresholds are for 0 K, with the same unscaled zero-point energies. Vertical ones have none. An affinity is positive where the anion lies below the neutral.", "neutrals_whose_search_was_refined_in_PBE0-D3(BJ)_in_dft": ["RuCl3", "RuHCl2"]}, "checks_against_measurements": ["On 24 measured vertical ionisation energies of transition metals' compounds (d⁰ and d¹⁰ halides and oxides, metallocenes and two carbonyls), ωB97M-V is off by a mean of 0.22 eV (2.3%), which passes the limit of 5% that was set beforehand, as do its trends. It had no case like this one, so this counts as unchecked.", "On 23 measured adiabatic ionisation energies of transition metals' compounds (small oxides, carbonyls, Cp compounds and three monofluorides), ωB97M-V is off by a mean of 0.22 eV (2.9%), which passes the limit of 5% that was set beforehand, as do its trends. It had no case like this one, so this counts as unchecked.", "On 36 measured adiabatic electron affinities of transition metals' compounds (mostly oxides and carbonyls, with only two halides), ωB97M-V is off by a mean of 0.20 eV (9.8%), which passes the limit of 12% that was set beforehand, as do its trends. It had no case like this one, so this counts as unchecked.", "On 14 measured vertical detachment energies (two thirds of them of metal halides' closed-shell anions), ωB97M-V is off by a mean of 0.13 eV (2.7%), but that is too few to judge. It gave no value for 1 more. Its mean signed error is -2.0%, and its largest is 0.22 eV. Its differences between related molecules are 17% off, and 5 of the 5 that are clearly not zero have the right sign. The other methods' mean errors are PBE0-D3(BJ) 11.1% on 14, r²SCAN-D4 15.0% on 14, B2GP-PLYP-D3(BJ) 5.4% on 14, CCSD(T) 1.2% on 14.", "On 16 measured thresholds of dissociative ionisation (of halomethanes, three hydrides and three carbonyls), ωB97M-V is off by a mean of 0.25 eV (2.1%), which passes the limit of 3% that was set beforehand, as do its trends. It had no case like this one, so this counts as unchecked.", "Vertical affinities and the other thresholds have no check of their own."], "check_of_the_search": "120 of these molecules, of up to 25 atoms, were drawn at random and calculated again from other starts, with twice the search. Of 63 main-group ones, 59 kept their ionisation energies and adiabatic affinity within 0.05 eV (about 0.5% of an ionisation energy), and in 1 a value changed by over 0.2 eV or only one search found the ion. Of 57 with a transition metal, 54 kept their ionisation energies and adiabatic affinity within 0.05 eV (about 0.5% of an ionisation energy), and in none a value changed by over 0.2 eV or only one search found the ion.", "check_in_a_second_code": "Psi4 1.11 repeated ωB97M-V's single points for 56 small molecules drawn at random, from its own first guess and with no search for the electronic state. Of 99 adiabatic ionisation energies and affinities, 88 agree within 0.02 eV (about 0.2% of an ionisation energy, or 1% of an affinity), and 9 differ by over 0.1 eV. In 8 of those Psi4's total energies are the higher, as they would be if it stopped in a higher state. The median difference is 0.3 meV. ", "doubts": ["Some of these results are doubtful; see the notes after them."], "ionisation": {"vertical_ionisation_energy": {"eV": {"ωB97M-V": 9.71, "PBE0-D3(BJ)": 9.42, "r²SCAN-D4": 9.11, "B2GP-PLYP-D3(BJ)": 9.31, "CCSD(T)": 9.49}, "agreement": "They agree on its sign, and span 0.60 eV (6% of ωB97M-V's).", "of_which_eV": {"spin–orbit": -0.02}}, "adiabatic_ionisation_energy": {"the_ion_is": "rearranged", "eV": {"ωB97M-V": 9.31, "PBE0-D3(BJ)": 9.41, "r²SCAN-D4": 9.61, "B2GP-PLYP-D3(BJ)": 9.6, "CCSD(T)": 9.57}, "agreement": "They agree on its sign, and span 0.30 eV (3% of ωB97M-V's).", "of_which_eV": {"zero-point": 0.0, "spin–orbit": -0.05}}, "the_ion's_relaxation_from_the_neutral's_structure_in_ωB97M-V_eV": -0.37, "the_orbital_that_is_emptied_in_ωB97M-V": {"percent_on": {"Ru 4d": 66, "Cl 3p": 33}, "rms_radius_Å": 1.6, "without_that_electron_it_is_a": "doublet"}, "notes": ["RuHCl3⁺ has 1 stretched or broken Ru–H bond (2.81 Å) and 1 new Cl–H contact at a bonding distance (1.30 Å).", "A spectrum is unlikely to show the adiabatic value, since that form is so unlike the neutral, and a barrier may lie between them.", "In the search's def2-SVP, the lowest form with the neutral's bonds is a doublet 0.3 eV higher, which may not be a minimum."]}, "attachment": {"vertical_electron_affinity": {"eV": {"ωB97M-V": 2.81, "PBE0-D3(BJ)": 2.69, "r²SCAN-D4": 2.52, "B2GP-PLYP-D3(BJ)": 2.51, "CCSD(T)": 2.68}, "agreement": "They agree on its sign, and span 0.30 eV (11% of ωB97M-V's).", "of_which_eV": {"spin–orbit": 0.05}}, "adiabatic_electron_affinity": {"eV": {"ωB97M-V": 3.53, "PBE0-D3(BJ)": 3.31, "r²SCAN-D4": 3.15, "B2GP-PLYP-D3(BJ)": 3.15, "CCSD(T)": 3.35}, "agreement": "They agree on its sign, and span 0.38 eV (11% of ωB97M-V's).", "of_which_eV": {"zero-point": 0.04, "spin–orbit": 0.01}}, "anion's_vertical_detachment_energy": {"eV": {"ωB97M-V": 3.8, "PBE0-D3(BJ)": 3.51, "r²SCAN-D4": 3.25, "B2GP-PLYP-D3(BJ)": 3.5, "CCSD(T)": 3.61}, "agreement": "They agree on its sign, and span 0.55 eV (14% of ωB97M-V's).", "of_which_eV": {"spin–orbit": 0.01}}, "the_ion's_relaxation_from_the_neutral's_structure_in_ωB97M-V_eV": -0.71, "the_extra_electron's_orbital_in_the_relaxed_anion_in_ωB97M-V": {"percent_on": {"Ru 4d": 76, "Cl 3p": 23}, "rms_radius_Å": 1.5, "without_that_electron_it_is_a": "triplet"}}, "breaking": {"a_threshold_is": "The least energy that an electron has to bring, for two parts at rest in their lowest forms. An ion can appear later than that, since no barrier or rate of breaking is calculated, and attachment happens only at the molecule's resonances, which aren't calculated either. A negative threshold means that the step gives out energy. To break a bond into neutrals or an ion pair, an electron usually has to excite the molecule first, which can take several eV more than the energy given. Only the breaks that are listed were calculated, and another, such as one within a ligand or the loss of H2 or HX, may need less.", "breaks": [{"parts": [{"species": "RuCl3", "name": "ruthenium trichloride", "spins": {"RuCl3": "quartet", "RuCl3⁺": "triplet", "RuCl3⁻": "quintet"}, "in_ωB97M-V_eV": {"adiabatic ionisation energy": 9.7, "adiabatic electron affinity": 3.87}}, {"species": "H", "name": "hydrogen atom", "spins": {"H": "doublet", "H⁺": "singlet", "H⁻": "singlet"}, "in_ωB97M-V_eV": {"adiabatic ionisation energy": 13.45, "adiabatic electron affinity": 0.76}}], "thresholds": [{"bond dissociation energy at 0 K": "RuHCl3 → RuCl3 + H", "eV": {"ωB97M-V": 2.33, "PBE0-D3(BJ)": 2.22, "r²SCAN-D4": 2.3, "B2GP-PLYP-D3(BJ)": 2.42, "CCSD(T)": 2.38}, "agreement": "They agree on its sign, and span 0.20 eV (9% of ωB97M-V's).", "of_which_eV": {"zero-point": -0.23, "spin–orbit": 0.0}}, {"dissociative ionisation": "e⁻ + RuHCl3 → RuCl3⁺ + H + 2 e⁻", "eV": {"ωB97M-V": 12.03, "PBE0-D3(BJ)": 11.7, "r²SCAN-D4": 11.56, "B2GP-PLYP-D3(BJ)": 11.71, "CCSD(T)": 11.9}, "agreement": "They agree on its sign, and span 0.47 eV (4% of ωB97M-V's).", "of_which_eV": {"zero-point": -0.22, "spin–orbit": 0.0}, "dissociation_energy_of_RuHCl3⁺_into_these_in_ωB97M-V_eV": 2.72}, {"dissociative ionisation": "e⁻ + RuHCl3 → RuCl3 + H⁺ + 2 e⁻", "eV": {"ωB97M-V": 15.78, "PBE0-D3(BJ)": 15.85, "r²SCAN-D4": 15.91, "B2GP-PLYP-D3(BJ)": 15.99, "CCSD(T)": 15.99}, "agreement": "They agree on its sign, and span 0.21 eV (1% of ωB97M-V's).", "of_which_eV": {"zero-point": -0.23, "spin–orbit": 0.0}, "dissociation_energy_of_RuHCl3⁺_into_these_in_ωB97M-V_eV": 6.47}, {"dissociative attachment": "e⁻ + RuHCl3 → RuCl3⁻ + H", "eV": {"ωB97M-V": -1.54, "PBE0-D3(BJ)": -1.37, "r²SCAN-D4": -1.07, "B2GP-PLYP-D3(BJ)": -1.24, "CCSD(T)": -1.44}, "agreement": "They agree on its sign, and span 0.47 eV (31% of ωB97M-V's).", "of_which_eV": {"zero-point": -0.26, "spin–orbit": 0.01}, "dissociation_energy_of_RuHCl3⁻_into_these_in_ωB97M-V_eV": 1.99}, {"dissociative attachment": "e⁻ + RuHCl3 → RuCl3 + H⁻", "eV": {"ωB97M-V": 1.57, "PBE0-D3(BJ)": 1.63, "r²SCAN-D4": 1.63, "B2GP-PLYP-D3(BJ)": 1.91, "CCSD(T)": 1.66}, "agreement": "They agree on its sign, and span 0.34 eV (22% of ωB97M-V's).", "of_which_eV": {"zero-point": -0.23, "spin–orbit": 0.0}, "dissociation_energy_of_RuHCl3⁻_into_these_in_ωB97M-V_eV": 5.09}, {"ion pair": "e⁻ + RuHCl3 → RuCl3⁺ + H⁻ + e⁻", "eV": {"ωB97M-V": 11.27, "PBE0-D3(BJ)": 11.12, "r²SCAN-D4": 10.88, "B2GP-PLYP-D3(BJ)": 11.2, "CCSD(T)": 11.17}, "agreement": "They agree on its sign, and span 0.39 eV (3% of ωB97M-V's).", "of_which_eV": {"zero-point": -0.22, "spin–orbit": 0.0}}]}, {"parts": [{"species": "RuHCl2", "name": "dichlorohydridoruthenium", "spins": {"RuHCl2": "quartet", "RuHCl2⁺": "triplet", "RuHCl2⁻": "triplet"}, "in_ωB97M-V_eV": {"adiabatic ionisation energy": 9.77, "adiabatic electron affinity": 2.7}}, {"species": "Cl", "name": "chlorine atom", "spins": {"Cl": "doublet", "Cl⁺": "triplet", "Cl⁻": "singlet"}, "in_ωB97M-V_eV": {"adiabatic ionisation energy": 12.99, "adiabatic electron affinity": 3.59}}], "thresholds": [{"bond dissociation energy at 0 K": "RuHCl3 → RuHCl2 + Cl", "eV": {"ωB97M-V": 2.38, "PBE0-D3(BJ)": 2.42, "r²SCAN-D4": 2.65, "B2GP-PLYP-D3(BJ)": 2.61, "CCSD(T)": 2.43}, "agreement": "They agree on its sign, and span 0.27 eV (11% of ωB97M-V's).", "of_which_eV": {"zero-point": -0.09, "spin–orbit": -0.02}}, {"dissociative ionisation": "e⁻ + RuHCl3 → RuHCl2⁺ + Cl + 2 e⁻", "eV": {"ωB97M-V": 12.14, "PBE0-D3(BJ)": 12.06, "r²SCAN-D4": 12.1, "B2GP-PLYP-D3(BJ)": 12.16, "CCSD(T)": 12.14}, "agreement": "They agree on its sign, and span 0.10 eV (1% of ωB97M-V's).", "of_which_eV": {"zero-point": -0.05, "spin–orbit": -0.04}, "dissociation_energy_of_RuHCl3⁺_into_these_in_ωB97M-V_eV": 2.83}, {"dissociative ionisation": "e⁻ + RuHCl3 → RuHCl2 + Cl⁺ + 2 e⁻", "eV": {"ωB97M-V": 15.36, "PBE0-D3(BJ)": 15.39, "r²SCAN-D4": 15.68, "B2GP-PLYP-D3(BJ)": 15.5, "CCSD(T)": 15.33}, "agreement": "They agree on its sign, and span 0.35 eV (2% of ωB97M-V's).", "of_which_eV": {"zero-point": -0.09, "spin–orbit": 0.01}, "dissociation_energy_of_RuHCl3⁺_into_these_in_ωB97M-V_eV": 6.05}, {"dissociative attachment": "e⁻ + RuHCl3 → RuHCl2⁻ + Cl", "eV": {"ωB97M-V": -0.33, "PBE0-D3(BJ)": -0.01, "r²SCAN-D4": 0.32, "B2GP-PLYP-D3(BJ)": 0.08, "CCSD(T)": -0.11}, "agreement": "They disagree on its sign, and span 0.65 eV (197% of ωB97M-V's).", "of_which_eV": {"zero-point": -0.11, "spin–orbit": -0.04}, "dissociation_energy_of_RuHCl3⁻_into_these_in_ωB97M-V_eV": 3.2}, {"dissociative attachment": "e⁻ + RuHCl3 → RuHCl2 + Cl⁻", "eV": {"ωB97M-V": -1.21, "PBE0-D3(BJ)": -1.1, "r²SCAN-D4": -0.92, "B2GP-PLYP-D3(BJ)": -0.9, "CCSD(T)": -1.09}, "agreement": "They agree on its sign, and span 0.31 eV (26% of ωB97M-V's).", "of_which_eV": {"zero-point": -0.09, "spin–orbit": 0.02}, "dissociation_energy_of_RuHCl3⁻_into_these_in_ωB97M-V_eV": 2.32}, {"ion pair": "e⁻ + RuHCl3 → RuHCl2⁺ + Cl⁻ + e⁻", "eV": {"ωB97M-V": 8.55, "PBE0-D3(BJ)": 8.55, "r²SCAN-D4": 8.53, "B2GP-PLYP-D3(BJ)": 8.65, "CCSD(T)": 8.62}, "agreement": "They agree on its sign, and span 0.12 eV (1% of ωB97M-V's).", "of_which_eV": {"zero-point": -0.05, "spin–orbit": 0.0}}]}], "notes": ["In ωB97M-V the lowest dissociative ionisation here is e⁻ + RuHCl3 → RuCl3⁺ + H + 2 e⁻, at 12.03 eV. It's the lowest in the other methods too.", "In ωB97M-V the lowest dissociative attachment here is e⁻ + RuHCl3 → RuCl3⁻ + H, at -1.54 eV. It's the lowest in the other methods too."]}, "structures": [{"species": "RuHCl3", "spin": "singlet", "spins_relaxed": ["singlet", "triplet", "quintet"], "electronic_energies_of_other_low_spins_over_this_one_eV": {"triplet": {"ωB97M-V": 0.08, "PBE0-D3(BJ)": -0.02, "r²SCAN-D4": -0.04, "B2GP-PLYP-D3(BJ)": 0.13}}, "starts_relaxed": {"by the learned potential": 54, "by DFT": 15}, "in_ωB97X-D3(BJ)": {"parts": [{"part": "Ru", "count": 1, "Hirshfeld_charge_e": 0.43}, {"part": "H", "count": 1, "distances_Å": {"Ru–H": 1.516}, "Hirshfeld_charge_e": -0.03}, {"part": "Cl", "count": 3, "distances_Å": {"Ru–Cl": 2.156}, "Hirshfeld_charge_e": -0.14}], "angles_degrees": {"Cl–Ru–Cl": [118], "Cl–Ru–H": [97]}, "zero_point_energy_eV": 0.327, "harmonic_wavenumbers_cm⁻¹": "88 110 110 420 469 469 636 636 2335", "atoms_Å": "Ru 0.000 0.000 0.000; H 0.363 -1.470 0.084; Cl 0.210 0.216 -2.135; Cl 1.581 0.747 1.262; Cl -1.985 -0.158 0.826"}}, {"species": "RuHCl3⁺", "spin": "doublet", "⟨S²⟩_in_ωB97M-V": 0.76, "spins_relaxed": ["doublet", "quartet"], "electronic_energies_of_other_low_spins_over_this_one_eV": {"quartet": {"ωB97M-V": 0.48, "PBE0-D3(BJ)": 0.01, "r²SCAN-D4": -0.48, "B2GP-PLYP-D3(BJ)": -0.16}}, "starts_relaxed": {"by the learned potential": 26, "by DFT": 18}, "in_ωB97X-D3(BJ)": {"parts": [{"part": "Ru", "count": 1, "Hirshfeld_charge_e": 0.66, "Hirshfeld_spin": 0.82}, {"part": "H", "count": 1, "distances_Å": {"Ru–H": 2.808}, "Hirshfeld_charge_e": 0.2, "Hirshfeld_spin": 0.0}, {"part": "Cl", "count": 1, "distances_Å": {"Ru–Cl": 2.13}, "Hirshfeld_charge_e": -0.01, "Hirshfeld_spin": 0.09}, {"part": "Cl", "count": 1, "distances_Å": {"Ru–Cl": 2.144}, "Hirshfeld_charge_e": -0.03, "Hirshfeld_spin": 0.09}, {"part": "Cl", "count": 1, "distances_Å": {"Ru–Cl": 2.3}, "Hirshfeld_charge_e": 0.18, "Hirshfeld_spin": 0.0}], "angles_degrees": {"Cl–Ru–Cl": [94, 99, 110], "Cl–Ru–H": [27, 67, 102]}, "zero_point_energy_eV": 0.329, "harmonic_wavenumbers_cm⁻¹": "98 109 114 192 327 464 479 683 2844", "atoms_Å": "Ru 0.000 0.000 0.000; H 1.884 0.903 -1.876; Cl -1.089 1.786 0.402; Cl 1.979 0.136 0.813; Cl 0.686 0.485 -2.141"}}, {"species": "RuHCl3⁻", "spin": "doublet", "⟨S²⟩_in_ωB97M-V": 0.76, "spins_relaxed": ["doublet", "quartet", "sextet"], "electronic_energies_of_other_low_spins_over_this_one_eV": {"quartet": {"ωB97M-V": 0.08, "PBE0-D3(BJ)": -0.01, "r²SCAN-D4": -0.09, "B2GP-PLYP-D3(BJ)": 0.01}}, "starts_relaxed": {"by the learned potential": 66, "by DFT": 20}, "in_ωB97X-D3(BJ)": {"parts": [{"part": "Ru", "count": 1, "Hirshfeld_charge_e": 0.26, "Hirshfeld_spin": 0.82}, {"part": "H", "count": 1, "distances_Å": {"Ru–H": 1.531}, "Hirshfeld_charge_e": -0.09, "Hirshfeld_spin": -0.01}, {"part": "Cl", "count": 1, "distances_Å": {"Ru–Cl": 2.237}, "Hirshfeld_charge_e": -0.34, "Hirshfeld_spin": 0.06}, {"part": "Cl", "count": 2, "distances_Å": {"Ru–Cl": 2.296}, "Hirshfeld_charge_e": -0.41, "Hirshfeld_spin": 0.07}], "angles_degrees": {"Cl–Ru–Cl": [103, 104, 148], "Cl–Ru–H": [96, 97, 99]}, "zero_point_energy_eV": 0.29, "harmonic_wavenumbers_cm⁻¹": "75 89 112 323 348 382 528 564 2254", "atoms_Å": "Ru 0.000 0.000 0.000; H -1.232 0.906 0.083; Cl 0.632 0.486 -2.091; Cl 1.374 1.316 1.287; Cl -1.134 -1.985 -0.228"}}], "notes_on_the_results": {"doubts": ["CCSD(T) is unsure, since its triples move it by 0.63 eV for e⁻ + RuHCl3 → RuCl3⁻ + H (and over 0.6 eV for 1 more threshold).", "The methods disagree on the spin of RuHCl3: the triplet is lower in PBE0-D3(BJ) and r²SCAN-D4, by up to 0.04 eV. The relaxed RuHCl3 is taken as the singlet in every method.", "The methods disagree on the spin of RuHCl3⁺: the quartet is lower in r²SCAN-D4 and B2GP-PLYP-D3(BJ), by up to 0.48 eV. The relaxed RuHCl3⁺ is taken as the doublet in every method.", "The methods disagree on the spin of RuHCl3⁻: the quartet is lower in r²SCAN-D4, by up to 0.09 eV. The relaxed RuHCl3⁻ is taken as the doublet in every method.", "In the reference determinant of B2GP-PLYP-D3(BJ), RuHCl3⁻ is a mixture of spins (⟨S²⟩ is 0.92, against 0.75 for a pure doublet), which makes B2GP-PLYP-D3(BJ) less sure.", "In the reference determinant of CCSD(T), RuHCl3⁻ at the neutral's structure is a mixture of spins (⟨S²⟩ is 0.93, against 0.75 for a pure doublet), which makes CCSD(T) and B2GP-PLYP-D3(BJ) less sure.", "In r²SCAN-D4, B2GP-PLYP-D3(BJ) and CCSD(T) the adiabatic ionisation energy is above the vertical one, by up to 0.53 eV in electronic energy, which a method's own lowest structures and states couldn't give. These are single points on ωB97X-D3(BJ)'s, so at least one of the two values is poor there."]}, "run_times": ["search over shapes, conformers and spins, with the learned potential OrbMol-v2 (5 atoms): 22 s on 4 vCPUs (Intel Xeon).", "ωB97X-D3(BJ) relaxations of a neutral species, with its vibrations, and its single points in four functionals and with spin–orbit coupling, and its ions at that structure, its Hartree–Fock orbitals and its dipole in small fields, in PySCF, 5 runs (1 to 5 atoms): 6 to 1,414 s each on 4 vCPUs (AMD EPYC, Intel Xeon).", "CCSD(T) in a quadruple-zeta basis, in PySCF, 12 runs (4 to 5 atoms): 176 to 1,900 s each on 16 vCPUs (AMD EPYC, Intel Xeon).", "search over the ions' shapes, conformers and spins, with the learned potential OrbMol-v2, 3 runs (4 to 5 atoms): 26 to 28 s each on 4 vCPUs (AMD EPYC, Intel Xeon).", "ωB97X-D3(BJ) relaxations of a cation, with its vibrations, and its single points in four functionals and with spin–orbit coupling, in PySCF, 5 runs (1 to 5 atoms): 4 to 1,281 s each on 4 vCPUs (AMD EPYC).", "ωB97X-D3(BJ) relaxations of an anion, with its vibrations, and its single points in four functionals and with spin–orbit coupling, in PySCF, 5 runs (1 to 5 atoms): 4 to 1,502 s each on 4 vCPUs (AMD EPYC, Intel Xeon).", "ωB97X-D3(BJ) relaxations of a cation, with a single point in ωB97M-V, in PySCF (5 atoms): 76 s on 4 vCPUs (AMD EPYC).", "CCSD(T) in a quadruple-zeta basis, in PySCF, 6 runs (1 atoms): 4 to 10 s each on 4 vCPUs (AMD EPYC).", "CCSD(T) in a quadruple-zeta basis, in PySCF, 6 runs (4 atoms): 277 to 670 s each on 8 vCPUs (AMD EPYC, Intel Xeon)."]}